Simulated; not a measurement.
{"material": "Cr₃Si on GaAs(110)", "family": "semiconductors under one contact", "design": {"semiconductor": "GaAs", "face": "(110)", "contact": "Cr3Si"}, "name": "Cr₃Si on GaAs(110)", "semiconductor": "GaAs", "semiconductor_face": "(110)", "contact": "Cr3Si", "contact_structure": "A15", "contact_space_group": "Pm-3n", "spin": "none, so any magnetic order is left out", "terminating_element": null, "segregated_element": null, "method": "Periodic cells of alternating semiconductor and contact, each with two interfaces and its own orientation of the contact, which takes the strain. The learned potential PET-MAD chose each cell's endings and arrangement. Our DFT code then relaxed all but the semiconductor's middle in r²SCAN (PAW, 480 eV). A barrier joins r²SCAN's Fermi level to the bulk's HSE06 band edges through the electrostatic potential in that middle, with spin–orbit coupling in the valence edge. It and the interface energy are means of the cell's two interfaces. The interface energy is against the bulk semiconductor and the strained contact, whose strain energy is the learned potential's, at the chemical potentials given, which are in the middle of any range that is left free, and against the pure element for any added atoms. That with no reservoir has each cell at the potentials that favour it least, of those that the two crystals allow. A relaxation has settled once its forces are under 0.12 eV/Å and the next step promises under 0.03 eV, or once they are under 0.35 eV/Å and two steps have gained under 0.03 eV.", "check_against_measurements": {"summary": "The calculated electron barriers were compared with 84 published values, for cleanly laid metals and a few silicides on 16 semiconductors, and their difference between two semiconductors under one contact was 0.42 eV off (root mean square), or 0.38 eV without two partly finished cases. Diamond, SiC, GaN and ZnO were then set aside, as their barriers had been 0.6 to 1.2 eV off in separate checks of changing the contact, and on the other eleven it was 0.30 eV off, against 0.58 eV for predicting none, with barriers that were 0.16 eV too low on average, and nearly 0.4 eV on ZnS, ZnTe and CdTe. The difference between two contacts on one III–V crystal was worse than predicting none, and so was that between two nitrides or other such compounds on Si or Ge. On Ge, counting a later comparison, six of the seven contacts that were calculated under 0.35 eV measure 0.49 to 0.60. The ordered alloys, InAs, GaSb, AlSb, AlP, BP, BAs, BeTe, CdSe, the polar faces of CdS, compound contacts on any of these but Si and Ge, hole barriers, interface energies and the effect of changing the face are unchecked.", "properties": {"electron barrier": {"bar": "missed, with an error in a change of 0.42 eV, against a bar of 0.40 and 1.50 for predicting no change, once two partly finished cases are counted", "least_change_taken_as_resolved": "0.45 eV"}}, "failed": {"a barrier's change between two contacts on one III–V crystal": "an error in a change of 0.22 eV, against a bar of 0.40 and 0.17 for predicting no change", "a barrier's change between two nitrides or other such compounds on Si or Ge": "an error in a change of 0.36 eV, against a bar of 0.40 and 0.26 for predicting no change"}}, "notes": ["with one cell, the barrier is that of the arrangement found, and another search could give a different one", "arsenic's chemical potential is against its layers as r²SCAN relaxed them, which lie much further apart than in grey arsenic", "every interface is clean and at 0 K; the search lets the outer 3 to 4 Å of each crystal mix, which for a reactive metal can take up most or all of the contact, as that may be only 11 Å thick", "the search is short and can miss the lowest arrangement, and the barriers have no image lowering or band bending", "the k-mesh is shifted to leave out the zone's centre, so states at a band's very edge aren't sampled; a negative barrier means that the Fermi level lies in the band, and its size is rough", "VASP supplied the band edges' small steps from the k-mesh to the true extrema, and the spin–orbit shift"], "electron_barrier_eV": 0.52, "hole_barrier_eV": 0.71, "hse06_band_gap_eV": 1.23, "interface_energy_J_per_m2": 1.99, "interface_energy_with_no_reservoir_J_per_m2": 2.36, "values_are": "means over the cells", "cells_without_a_result": 0, "barrier_standard_error_eV": 0.14, "barrier_standard_error_is": "from the 0.14 eV by which such a contact's cells usually scatter", "chemical_potentials_against_the_elements_eV": {"Ga": -0.45, "As": -0.45, "Cr": -0.23, "Si": -0.7}, "cells": [{"contact_face": "(110)", "contact_strains_percent": [3.4, 3.4], "area_angstrom2": 90.9, "formula": "As51Cr88Ga52Si24", "electron_barrier_eV": 0.52, "hole_barrier_eV": 0.71, "interface_energy_J_per_m2": 1.99, "k_mesh": [4, 2, 1], "largest_force_eV_per_angstrom": 0.174, "relaxation_settled": true, "thickest_mixed_layer_angstrom": 0.0, "contact_atoms": 112, "contact_atoms_over_3.6_angstrom_from_the_semiconductors": 76, "structure_from_the_learned_potential": {"lattice_angstrom": [[8.019, 0.0, 0.0], [0.0, 11.341, 0.0], [1.648, 2.852, 39.993]], "species": ["Cr", "Cr", "Cr", "Cr", "Cr", "Cr", "Si", "Si", "Si", "Si", "Si", "Si", "Cr", "Cr", "Cr", "Cr", "Cr", "Cr", "Cr", "Cr", "Cr", "Cr", "Cr", "Cr", "Cr", "Cr", "Cr", "Cr", "Cr", "Cr", "As", "Ga", "As", "Ga", "Ga", "Ga", "As", "Ga", "As", "As", "As", "As", "Ga", "Ga", "Ga", "Ga", "Ga", "Ga", "Ga", "As", "As", "As", "As", "Ga", "As", "Ga", "As", "Ga", "As", "Ga", "As", "Ga", "As", "Ga", "As", "Ga", "As", "Ga", "As", "Ga", "As", "Ga", "As", "Ga", "As", "Ga", "As", "Ga", "As", "Ga", "As", "Ga", "As", "Ga", "As", "Ga", "As", "Ga", "As", "Ga", "As", "Ga", "As", "Ga", "As", "Ga", "As", "Ga", "As", "Ga", "As", "Ga", "As", "Ga", "As", "Ga", "As", "Ga", "As", "As", "As", "As", "As", "Ga", "Ga", "Ga", "Ga", "Ga", "Ga", "Ga", "Ga", "As", "As", "As", "As", "As", "As", "As", "Ga", "Ga", "As", "Ga", "Ga", "Cr", "Cr", "Cr", "Cr", "Cr", "Cr", "Cr", "Cr", "Cr", "Cr", "Cr", "Cr", "Cr", "Cr", "Cr", "Cr", "Si", "Si", "Si", "Si", "Si", "Si", "Cr", "Cr", "Cr", "Cr", "Cr", "Cr", "Cr", "Cr", "Cr", "Cr", "Cr", "Cr", "Cr", "Cr", "Cr", "Cr", "Cr", "Cr", "Si", "Si", "Si", "Si", "Si", "Si", "Cr", "Cr", "Cr", "Cr", "Cr", "Cr", "Cr", "Cr", "Cr", "Cr", "Cr", "Cr", "Cr", "Cr", "Cr", "Cr", "Cr", "Cr", "Si", "Si", "Si", "Si", "Si", "Si", "Cr", "Cr", "Cr", "Cr", "Cr", "Cr", "Cr", "Cr", "Cr", "Cr", "Cr", "Cr"], "cartesian_positions_angstrom": [[3.645, 4.344, -16.095], [1.018, 5.324, -16.095], [3.701, 1.534, -16.078], [6.341, 0.571, -16.044], [6.368, 9.104, -16.043], [0.986, 8.138, -16.048], [3.005, 6.733, -15.338], [5.692, 2.956, -15.337], [6.988, 6.732, -15.32], [4.33, 10.465, -15.291], [1.664, 2.938, -15.292], [0.337, 10.511, -15.262], [7.62, 4.327, -14.505], [5.063, 5.372, -14.479], [2.326, 0.573, -14.464], [7.762, 1.572, -14.429], [2.369, 9.119, -14.443], [4.941, 8.088, -14.397], [5.022, 1.053, -13.9], [0.973, 6.715, -13.862], [3.703, 2.959, -13.836], [2.344, 4.831, -13.823], [7.695, 8.56, -13.779], [6.33, 10.529, -13.762], [3.608, 7.057, -13.062], [6.305, 3.495, -13.059], [1.066, 11.043, -13.018], [6.372, 6.233, -13.01], [3.764, 10.151, -12.924], [1.09, 2.54, -12.892], [0.379, 4.816, -12.208], [6.893, 1.23, -12.149], [4.295, 4.714, -12.18], [3.173, 1.132, -12.125], [1.78, 8.58, -12.083], [5.462, 8.566, -11.963], [7.574, 9.82, -11.619], [4.238, 10.714, -10.486], [1.6, 1.79, -10.389], [6.01, 7.127, -9.988], [2.039, 7.209, -10.013], [5.892, 1.221, -9.934], [0.05, 5.798, -9.958], [4.016, 5.738, -9.933], [8.032, 11.408, -9.705], [1.972, 2.835, -8.099], [5.996, 2.823, -8.038], [6.021, 8.545, -7.967], [2.114, 8.514, -7.959], [4.033, 9.966, -8.086], [7.989, 4.264, -8.052], [3.979, 4.227, -8.036], [0.08, 9.849, -7.898], [0.0, 0.0, -6.015], [6.015, 7.088, -6.015], [0.0, 5.671, -6.015], [6.015, 1.418, -6.015], [4.01, 0.0, -6.015], [2.005, 7.088, -6.015], [4.01, 5.671, -6.015], [2.005, 1.418, -6.015], [2.005, 2.835, -4.01], [0.0, 9.924, -4.01], [2.005, 8.506, -4.01], [0.0, 4.253, -4.01], [6.015, 2.835, -4.01], [4.01, 9.924, -4.01], [6.015, 8.506, -4.01], [4.01, 4.253, -4.01], [4.01, 5.671, -2.005], [2.005, 1.418, -2.005], [4.01, 11.341, -2.005], [2.005, 7.088, -2.005], [8.019, 5.671, -2.005], [6.015, 1.418, -2.005], [8.019, 11.341, -2.005], [6.015, 7.088, -2.005], [6.015, 8.506, 0.0], [4.01, 4.253, 0.0], [6.015, 2.835, 0.0], [4.01, 9.924, 0.0], [2.005, 8.506, 0.0], [0.0, 4.253, 0.0], [2.005, 2.835, 0.0], [0.0, 9.924, 0.0], [0.0, 0.0, 2.005], [6.015, 7.088, 2.005], [0.0, 5.671, 2.005], [6.015, 1.418, 2.005], [4.01, 0.0, 2.005], [2.005, 7.088, 2.005], [4.01, 5.671, 2.005], [2.005, 1.418, 2.005], [2.005, 2.835, 4.01], [0.0, 9.924, 4.01], [2.005, 8.506, 4.01], [0.0, 4.253, 4.01], [6.015, 2.835, 4.01], [4.01, 9.924, 4.01], [6.015, 8.506, 4.01], [4.01, 4.253, 4.01], [4.01, 5.671, 6.015], [2.005, 1.418, 6.015], [4.01, 0.0, 6.015], [2.005, 7.088, 6.015], [0.0, 5.671, 6.015], [6.015, 1.418, 6.015], [0.0, 0.0, 6.015], [6.015, 7.088, 6.015], [7.995, 9.9, 7.962], [3.979, 9.878, 7.982], [0.006, 4.208, 8.035], [4.03, 4.284, 8.098], [5.988, 8.535, 7.974], [1.942, 8.512, 8.005], [6.026, 2.825, 8.02], [2.052, 2.83, 8.034], [7.861, 5.804, 9.847], [3.93, 5.981, 9.895], [0.181, 11.213, 9.967], [4.184, 11.187, 10.004], [2.168, 1.282, 9.987], [6.182, 1.286, 9.99], [1.819, 7.192, 10.058], [5.99, 7.314, 10.053], [4.46, 9.787, 12.17], [0.738, 10.082, 12.185], [7.283, 5.208, 12.242], [6.034, 2.098, 12.252], [1.887, 2.07, 12.251], [3.559, 5.549, 12.304], [6.352, 7.891, 12.644], [1.586, 7.484, 12.66], [6.656, 11.019, 13.115], [3.915, 0.655, 13.159], [1.338, 4.358, 13.157], [4.03, 3.364, 13.203], [2.646, 9.632, 13.831], [3.981, 7.69, 13.812], [5.362, 5.744, 13.898], [1.308, 11.554, 13.983], [7.996, 2.0, 13.98], [6.655, 3.793, 13.994], [7.97, 9.047, 14.393], [8.005, 6.339, 14.42], [5.389, 10.101, 14.516], [5.252, 1.483, 14.571], [2.579, 5.284, 14.588], [2.713, 2.519, 14.595], [1.977, 7.682, 15.302], [5.989, 7.71, 15.31], [7.307, 11.443, 15.408], [0.652, 3.918, 15.422], [3.317, 11.444, 15.426], [4.653, 3.916, 15.448], [1.276, 10.015, 16.08], [6.689, 5.357, 16.107], [3.952, 9.074, 16.134], [4.016, 6.295, 16.154], [6.675, 2.486, 16.199], [1.287, 1.529, 16.201], [6.65, 9.558, 16.886], [1.316, 5.813, 16.891], [3.981, 2.008, 16.955], [7.994, 7.687, 16.871], [2.65, 3.914, 16.948], [5.313, 11.455, 16.934], [8.008, 0.604, 17.721], [2.663, 8.167, 17.66], [5.339, 4.393, 17.734], [2.627, 10.976, 17.724], [5.306, 7.205, 17.668], [7.976, 3.418, 17.729], [4.654, 9.566, 18.465], [7.334, 5.806, 18.46], [1.984, 2.021, 18.505], [0.637, 9.566, 18.451], [3.313, 5.806, 18.474], [5.982, 2.002, 18.505], [6.672, 8.166, 19.236], [1.325, 4.392, 19.265], [3.979, 0.586, 19.257], [6.642, 10.972, 19.262], [1.298, 7.206, 19.236], [3.985, 3.435, 19.263], [3.984, 7.685, 20.026], [6.662, 3.908, 20.04], [1.306, 11.457, 20.04], [5.325, 5.798, 20.029], [7.992, 2.014, 20.051], [2.642, 9.575, 20.026], [5.331, 10.056, 20.805], [8.008, 6.276, 20.797], [2.655, 2.493, 20.834], [7.984, 9.099, 20.8], [2.636, 5.314, 20.81], [5.314, 1.532, 20.835], [1.975, 7.681, 21.574], [4.649, 3.905, 21.596], [7.324, 11.464, 21.605], [5.994, 7.692, 21.576], [0.647, 3.906, 21.602], [3.315, 11.465, 21.598], [4.003, 6.281, 22.368], [6.667, 2.494, 22.378], [1.322, 10.054, 22.358], [3.96, 9.086, 22.356], [6.646, 5.313, 22.352], [1.297, 1.53, 22.39], [1.319, 5.795, 23.138], [3.979, 2.014, 23.161], [6.655, 9.575, 23.139], [2.649, 3.906, 23.16], [5.316, 11.468, 23.15], [7.995, 7.689, 23.128]]}, "structure_relaxed_in_r2scan": {"lattice_angstrom": [[8.019, 0.0, 0.0], [0.0, 11.341, 0.0], [1.668, 2.834, 40.008]], "species": ["Cr", "Cr", "Cr", "Cr", "Cr", "Cr", "Si", "Si", "Si", "Si", "Si", "Si", "Cr", "Cr", "Cr", "Cr", "Cr", "Cr", "Cr", "Cr", "Cr", "Cr", "Cr", "Cr", "Cr", "Cr", "Cr", "Cr", "Cr", "Cr", "As", "Ga", "As", "Ga", "Ga", "Ga", "As", "Ga", "As", "As", "As", "As", "Ga", "Ga", "Ga", "Ga", "Ga", "Ga", "Ga", "As", "As", "As", "As", "Ga", "As", "Ga", "As", "Ga", "As", "Ga", "As", "Ga", "As", "Ga", "As", "Ga", "As", "Ga", "As", "Ga", "As", "Ga", "As", "Ga", "As", "Ga", "As", "Ga", "As", "Ga", "As", "Ga", "As", "Ga", "As", "Ga", "As", "Ga", "As", "Ga", "As", "Ga", "As", "Ga", "As", "Ga", "As", "Ga", "As", "Ga", "As", "Ga", "As", "Ga", "As", "Ga", "As", "Ga", "As", "As", "As", "As", "As", "Ga", "Ga", "Ga", "Ga", "Ga", "Ga", "Ga", "Ga", "As", "As", "As", "As", "As", "As", "As", "Ga", "Ga", "As", "Ga", "Ga", "Cr", "Cr", "Cr", "Cr", "Cr", "Cr", "Cr", "Cr", "Cr", "Cr", "Cr", "Cr", "Cr", "Cr", "Cr", "Cr", "Si", "Si", "Si", "Si", "Si", "Si", "Cr", "Cr", "Cr", "Cr", "Cr", "Cr", "Cr", "Cr", "Cr", "Cr", "Cr", "Cr", "Cr", "Cr", "Cr", "Cr", "Cr", "Cr", "Si", "Si", "Si", "Si", "Si", "Si", "Cr", "Cr", "Cr", "Cr", "Cr", "Cr", "Cr", "Cr", "Cr", "Cr", "Cr", "Cr", "Cr", "Cr", "Cr", "Cr", "Cr", "Cr", "Si", "Si", "Si", "Si", "Si", "Si", "Cr", "Cr", "Cr", "Cr", "Cr", "Cr", "Cr", "Cr", "Cr", "Cr", "Cr", "Cr"], "cartesian_positions_angstrom": [[3.641, 4.351, -16.119], [1.011, 5.32, -16.109], [3.685, 1.54, -16.095], [6.34, 0.57, -16.078], [6.361, 9.101, -16.06], [0.991, 8.143, -16.089], [2.998, 6.737, -15.366], [5.687, 2.95, -15.356], [7.002, 6.725, -15.332], [4.325, 10.48, -15.297], [1.642, 2.941, -15.313], [0.334, 10.499, -15.297], [7.607, 4.318, -14.542], [5.058, 5.376, -14.55], [2.332, 0.588, -14.531], [7.758, 1.556, -14.468], [2.357, 9.118, -14.489], [4.955, 8.107, -14.458], [5.028, 1.061, -13.9], [0.974, 6.724, -13.88], [3.684, 2.98, -13.862], [2.338, 4.816, -13.851], [7.69, 8.546, -13.802], [6.334, 10.544, -13.812], [3.605, 7.061, -13.126], [6.264, 3.468, -13.095], [1.061, 10.979, -13.065], [6.321, 6.218, -13.056], [3.677, 10.118, -12.954], [1.056, 2.535, -12.927], [0.335, 4.82, -12.22], [6.912, 1.208, -12.17], [4.295, 4.768, -12.203], [3.131, 1.116, -12.168], [1.789, 8.566, -12.083], [5.428, 8.564, -11.994], [7.572, 9.815, -11.621], [4.226, 10.731, -10.521], [1.664, 1.771, -10.346], [5.992, 7.127, -9.998], [2.025, 7.212, -10.002], [5.926, 1.208, -9.929], [0.049, 5.795, -9.96], [3.998, 5.727, -9.931], [8.071, 11.423, -9.678], [1.983, 2.835, -8.095], [6.007, 2.82, -8.054], [5.989, 8.536, -7.985], [2.106, 8.519, -7.962], [4.017, 9.991, -8.097], [7.999, 4.264, -8.038], [3.99, 4.227, -8.014], [0.059, 9.833, -7.894], [0.0, 0.0, -6.015], [6.015, 7.088, -6.015], [0.0, 5.671, -6.015], [6.015, 1.418, -6.015], [4.01, 0.0, -6.015], [2.005, 7.088, -6.015], [4.01, 5.671, -6.015], [2.005, 1.418, -6.015], [2.005, 2.835, -4.01], [0.0, 9.924, -4.01], [2.005, 8.506, -4.01], [0.0, 4.253, -4.01], [6.015, 2.835, -4.01], [4.01, 9.924, -4.01], [6.015, 8.506, -4.01], [4.01, 4.253, -4.01], [4.01, 5.671, -2.005], [2.005, 1.418, -2.005], [4.01, 11.341, -2.005], [2.005, 7.088, -2.005], [8.019, 5.671, -2.005], [6.015, 1.418, -2.005], [8.019, 11.341, -2.005], [6.015, 7.088, -2.005], [6.015, 8.506, 0.0], [4.01, 4.253, 0.0], [6.015, 2.835, 0.0], [4.01, 9.924, 0.0], [2.005, 8.506, 0.0], [0.0, 4.253, 0.0], [2.005, 2.835, 0.0], [0.0, 9.924, 0.0], [0.0, 0.0, 2.005], [6.015, 7.088, 2.005], [0.0, 5.671, 2.005], [6.015, 1.418, 2.005], [4.01, 0.0, 2.005], [2.005, 7.088, 2.005], [4.01, 5.671, 2.005], [2.005, 1.418, 2.005], [2.005, 2.835, 4.01], [0.0, 9.924, 4.01], [2.005, 8.506, 4.01], [0.0, 4.253, 4.01], [6.015, 2.835, 4.01], [4.01, 9.924, 4.01], [6.015, 8.506, 4.01], [4.01, 4.253, 4.01], [4.01, 5.671, 6.015], [2.005, 1.418, 6.015], [4.01, 0.0, 6.015], [2.005, 7.088, 6.015], [0.0, 5.671, 6.015], [6.015, 1.418, 6.015], [0.0, 0.0, 6.015], [6.015, 7.088, 6.015], [7.978, 9.902, 7.957], [3.964, 9.886, 7.97], [-0.009, 4.22, 8.033], [4.02, 4.296, 8.101], [5.974, 8.535, 7.977], [1.933, 8.52, 8.0], [6.012, 2.822, 8.031], [2.034, 2.84, 8.037], [7.858, 5.816, 9.857], [3.914, 6.007, 9.903], [0.113, 11.215, 9.984], [4.112, 11.223, 9.996], [2.084, 1.292, 9.958], [6.119, 1.3, 9.984], [1.802, 7.232, 10.07], [5.982, 7.332, 10.07], [4.495, 9.791, 12.154], [0.73, 10.061, 12.205], [7.34, 5.222, 12.277], [6.027, 2.065, 12.27], [2.005, 2.019, 12.256], [3.552, 5.535, 12.315], [6.354, 7.909, 12.686], [1.614, 7.463, 12.7], [6.644, 11.012, 13.143], [3.976, 0.617, 13.205], [1.392, 4.298, 13.18], [4.038, 3.358, 13.223], [2.679, 9.603, 13.849], [3.991, 7.684, 13.835], [5.385, 5.73, 13.885], [1.336, 11.554, 13.98], [8.037, 1.982, 13.973], [6.677, 3.765, 13.989], [8.008, 9.048, 14.424], [8.017, 6.298, 14.456], [5.419, 10.063, 14.556], [5.278, 1.481, 14.627], [2.588, 5.271, 14.61], [2.743, 2.496, 14.641], [1.969, 7.668, 15.332], [6.038, 7.689, 15.331], [7.337, 11.424, 15.403], [0.666, 3.906, 15.422], [3.331, 11.414, 15.438], [4.677, 3.918, 15.45], [1.292, 9.991, 16.102], [6.709, 5.348, 16.117], [3.979, 9.057, 16.138], [4.034, 6.292, 16.149], [6.692, 2.483, 16.196], [1.316, 1.512, 16.196], [6.666, 9.545, 16.902], [1.34, 5.794, 16.908], [4.004, 1.996, 16.939], [8.011, 7.671, 16.889], [2.67, 3.899, 16.943], [5.337, 11.439, 16.928], [8.034, 0.596, 17.717], [2.682, 8.155, 17.676], [5.357, 4.375, 17.735], [2.646, 10.965, 17.728], [5.327, 7.185, 17.684], [7.991, 3.399, 17.722], [4.666, 9.558, 18.472], [7.352, 5.785, 18.463], [2.013, 2.006, 18.504], [0.657, 9.556, 18.456], [3.335, 5.784, 18.476], [5.991, 1.987, 18.503], [6.687, 8.15, 19.247], [1.342, 4.375, 19.272], [4.003, 0.575, 19.268], [6.664, 10.962, 19.266], [1.318, 7.198, 19.248], [4.001, 3.422, 19.268], [4.001, 7.67, 20.02], [6.678, 3.892, 20.038], [1.323, 11.448, 20.036], [5.343, 5.786, 20.033], [8.01, 1.998, 20.044], [2.661, 9.554, 20.031], [5.35, 10.045, 20.801], [8.02, 6.259, 20.792], [2.673, 2.471, 20.826], [8.004, 9.083, 20.793], [2.652, 5.3, 20.803], [5.331, 1.523, 20.825], [1.986, 7.662, 21.582], [4.665, 3.89, 21.592], [7.344, 11.452, 21.605], [6.013, 7.683, 21.576], [0.666, 3.887, 21.596], [3.333, 11.45, 21.591], [4.025, 6.266, 22.364], [6.693, 2.488, 22.376], [1.341, 10.043, 22.356], [3.971, 9.073, 22.348], [6.666, 5.3, 22.346], [1.31, 1.51, 22.381], [1.331, 5.768, 23.138], [4.002, 1.998, 23.149], [6.68, 9.564, 23.147], [2.662, 3.892, 23.161], [5.338, 11.463, 23.155], [8.01, 7.673, 23.139]]}}], "notes_on_the_results": {"notes": ["the search could add or remove atoms at the chemical potentials given, as if from a reservoir, and the interface energy includes what that gained; had the two crystals been their only source, with pure elements left over, the same cells would give 2.36 J/m², or less if those elements reacted in turn", "the calculated gap is 0.2 to 0.4 eV narrower than the measured one"]}, "run_times": ["structure search with the learned potential PET-MAD, 2 runs (215 to 292 atoms): 698 to 1,401 s each on 16 vCPUs (AMD EPYC, Intel Xeon).", "r²SCAN relaxation in our DFT code (215 atoms): 1,362 s on 60 vCPUs (AMD EPYC).", "r²SCAN single point in our DFT code (215 atoms): 535 s on 60 vCPUs (AMD EPYC)."]}